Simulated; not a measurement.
{"formula": "AuPS2", "space_group": "Pm", "property": "infrared spectrum", "method": {"name": "r²SCAN+rVV10, from the harmonic vibrations at Γ and the Born charges, with the response to a field in r²SCAN", "program": "dft", "known_error": "In our tests of r²SCAN on 200 measured infrared and Raman lines of 41 crystals, half of the frequencies were within 1.6% and nine in ten within 7%, soft ones worst, but no intensity was compared with a measurement."}, "notes": ["By symmetry, the optical modes are 6A′ + 3A″, seen in both Raman and infrared spectra.", "Only a few kinds of bond are examined in naming a mode's motion, so it may also stretch others.", "The lines are at their harmonic, transverse frequencies. Stability away from Γ wasn't calculated. Intensities are areas, averaged over directions and for a mole of the formula as it's written. A relative one has the largest as 100. Brackets give the direction of the field that is absorbed. Only the main shares of the kinetic energy are given.", "The values leave out spin–orbit coupling."], "caution": "The crystal's structure or ground state is in some doubt; see the notes after the results.", "structure": {"cell": {"a": 5.527, "b": 3.224, "c": 5.314, "beta": 112.23}, "sites": [["Au", "1a", 0, 0, 0], ["P", "1a", 0.3426, 0, 0.866], ["S", "1a", 0.6802, 0, 0.1903], ["S", "1b", 0.3376, 0.5, 0.5914]], "relaxed_in": "r²SCAN+rVV10", "starting_structure": "a calculated one from the Alexandria database"}, "values": {"infrared_active_lines": 9, "strongest_line_cm-1": 329, "its_intensity_km_per_mol": 500, "total_intensity_km_per_mol": 1071, "highest_polar_longitudinal_frequency_cm-1": 613, "lines": [{"frequency_cm-1": 103, "symmetry": "A″ (∥ b)", "relative_intensity": 2, "raman_active": true, "kinetic_energy": "S 56%, Au 31%"}, {"frequency_cm-1": 107, "symmetry": "A′ (⊥ b)", "relative_intensity": 0, "raman_active": true, "kinetic_energy": "S 60%, Au 29%"}, {"frequency_cm-1": 113, "symmetry": "A″ (∥ b)", "relative_intensity": 0, "raman_active": true, "kinetic_energy": "S 86%"}, {"frequency_cm-1": 164, "symmetry": "A′ (⊥ b)", "relative_intensity": 1, "raman_active": true, "kinetic_energy": "S 72%, P 15%"}, {"frequency_cm-1": 304, "symmetry": "A′ (⊥ b)", "relative_intensity": 0, "raman_active": true, "kinetic_energy": "S 62%, Au 22%, P 16%"}, {"frequency_cm-1": 329, "symmetry": "A″ (∥ b)", "relative_intensity": 100, "raman_active": true, "kinetic_energy": "P 64%, S 36%", "motion": "stretches P–S"}, {"frequency_cm-1": 334, "symmetry": "A′ (⊥ b)", "relative_intensity": 10, "raman_active": true, "kinetic_energy": "S 86%"}, {"frequency_cm-1": 525, "symmetry": "A′ (⊥ b)", "relative_intensity": 40, "raman_active": true, "kinetic_energy": "P 62%, S 37%", "motion": "stretches P–S"}, {"frequency_cm-1": 591, "symmetry": "A′ (⊥ b)", "relative_intensity": 60, "raman_active": true, "kinetic_energy": "P 61%, S 39%", "motion": "stretches P–S"}]}, "ground_state": {"method": "r²SCAN+rVV10", "program": "dft", "energy_above_hull_meV_per_atom": 23, "magnetic_order": "none"}, "notes_on_the_results": {"notes": ["The Born charges, as means over directions and each element's atoms, are 0.22 for Au, 2.42 for P and −1.32 for S. A line's dipole needn't follow from the mean Born charges, since their principal values run from 0.02 to 0.52 for Au, from 1.54 to 2.89 for P and from −2.80 to −0.61 for S.", "The remaining notes are on the crystal's structure and ground state.", "At its size, the gap in r²SCAN+rVV10 is typically 20 to 40% too narrow, by our tests, and can be under half the real one."]}, "run_times": {"this_property": ["r²SCAN+rVV10 finite-difference Γ-point phonons with their ground state (4 atoms, 240 k-points): 38 s on 16 vCPUs (Intel Xeon).", "r²SCAN DFPT permittivity and Born charges with their ground state (4 atoms, 240 k-points, 1,440-point k-mesh for the density and further k-points of its own for the field's response): 24 s on 16 vCPUs (AMD EPYC).", "Together these used 17 vCPU-minutes."]}}